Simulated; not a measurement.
{"title": "HBr breaking the Si–O back bond of (*O)₃SiF, on α-cristobalite SiO₂(101) with 4.9 single silanols per nm²", "sort": "cleavage of a back bond", "process": "chemical etching, by neutral molecules or atoms in a vacuum, with no ions, light or solvent", "equation": "(*O)₃SiF + HBr(g) → (*O)₂SiBrF + *OH", "notation": "A star marks an atom that is bound to the rest of the solid, a dot a dangling bond, and (g) one molecule or atom in the gas.", "surface": "α-cristobalite SiO₂(101) with 4.9 single silanols per nm². On the reacting Si atom, F took the place of OH.", "molecules": ["HBr, hydrogen bromide"], "series": [{"series": "A molecule breaks one of a surface atom's bonds (the proton's relay: none; the surface: α-cristobalite SiO₂(101) with 4.9 single silanols per nm²; the site: 1; the bond: to *O (a back bond); the atom's end groups: F; the atom's bonds to the solid: 3)", "what_changes": "the etchant", "here": "HBr"}, {"series": "A molecule breaks one of a surface atom's bonds (the etchant: HBr; the proton's relay: none; the atom's end groups: F; the atom's bonds to the solid: 3; the kind of bond: one to the solid)", "what_changes": "the surface and its site", "here": "α-cristobalite SiO₂(101) with 4.9 single silanols per nm²; site 1; (*O)₃SiF; bond to *O (a back bond)"}, {"series": "A molecule breaks one of a surface atom's bonds (the etchant: HBr; the proton's relay: none; the surface: α-cristobalite SiO₂(101) with 4.9 single silanols per nm²; the site: 1; the atom's end groups at first: F; the kind of bond: one to the solid; the earlier steps' gas: HF)", "what_changes": "the number of earlier steps on that atom", "here": "0, (*O)₃SiF, bond to *O (a back bond)"}], "method": {"slab": "The slab was cut from the bulk crystal, with two sheets of tetrahedra. Its lowest layers are held at the bulk's places, and their cut bonds are capped with H. Its top was annealed with the learned potential PET-MAD-S 1.6, and r²SCAN+rVV10 then chose among several forms. For this record DFT relaxed all but the 40 held atoms of the slab's 111 (Si₃₂H₁₅O₆₃F), in a periodic cell of 12.86 by 12.86 Å at 99° (1.63 nm²) that is 25 Å high. The cell's sides and the held atoms' places were set beforehand, with our DFT code, another plane-wave PAW code.", "dft": "Plane-wave PAW DFT in VASP 6.6.1, with a cutoff of 500 eV, the Γ point alone, Gaussian smearing of 0.01 eV and a dipole correction. Each gas is one molecule in a box, at the same cutoff. The PAW datasets are VASP's Br_GW, F_GW_new, H_GW, O_GW_new and Si, whose projectors are applied in real space on slabs. Structures were converged on r²SCAN+rVV10's own forces, to 0.03 eV/Å unless a doubt says otherwise, by our optimiser, in which a learned potential only chooses the next point. A few later relaxations took BFGS steps instead. Each energy is then a single point from a fresh start, with its total moment held at a whole number. Where a closed shell on a slab had orbitals that polarise easily, or a narrow gap, a start with opposed moments was tried too, and a triplet if that won, if the gap was narrow or, in r²SCAN+rVV10, if one atom had filled and empty levels close together. A molecule with a small gap was tried at other total moments. Other methods began from r²SCAN+rVV10's moments, and on a slab kept an open shell's total. The lowest state is given, and that search can miss a lower one. The values in HSE06-D3(BJ), rev-vdW-DF2 and RPBE are such single points on r²SCAN+rVV10's structures, and not those methods' own minima or saddles. RPBE has no dispersion term, so can put a state that dispersion binds, as it does a large adsorbed molecule, far too high. The values on a finer k-mesh are single points on the same structures. Short launches in RPBE start each run, seed its spins, and print the charges of r²SCAN+rVV10's orbitals, which they then hold still. Their energies and forces, of which VASP can warn, aren't used. HSE06's exact exchange is on VASP's coarser grid (PRECFOCK = Fast), which by an estimate puts about 1% of such cases off by 0.02 to 0.05 eV, or over 10% of a small value.", "search": "Paths were searched with the potential PET-MAD (PET-MAD-S 1.6, learned from r²SCAN without spin), with D3(BJ) added. From 3 choices of reacting atoms it relaxed 158 poses with the bonds half made, tried to climb from 10 of them to saddles, and drove the bonds from 16 other starts, and found 21 paths, repeats included. 4 of the lowest paths were then tried in DFT. The record gives one that runs downhill from the gas if there is one, and otherwise the lowest, preferring those without side reactions. Each saddle has a negative curvature in DFT, and was followed down on both sides. A lower path, or another reaction altogether, may exist. Any barrier between the gas and the path's start wasn't searched for in DFT. Beside those counts, a second search from 26 new starts, with another learned potential, offered DFT two further paths. The path that is given came from it. The lowest product was also sought by a second search, from new starts. DFT also relaxed an adsorbed form that was built from a like step's. That gave the adsorbed complex.", "clusters": "A value “on a cluster” is the slab's in HSE06-D3(BJ), plus the named method's less HSE06-D3(BJ)'s on H6BrFO3Si2, which is cut from each structure around the reacting atoms, with H on its 5 cut bonds. A gas is its own cluster. Those runs are PySCF's, all-electron and scalar-relativistic (X2C), with density fitting and no counterpoise correction. The functionals are in x2c-TZVPPall with added diffuse functions, and the VV10 and rVV10 terms are evaluated on densities that were converged without them. CCSD(T) is on restricted Hartree–Fock orbitals in x2c-TZVPPall, with a frozen core, and without the empty natural orbitals that MP2 and HSE06 hardly fill. MP2 adds those orbitals and the step to x2c-QZVPPall with diffuse functions, without extrapolating. Whatever the cluster leaves out, such as most of a molecule's binding by dispersion, stays the hybrid's. As a test of the cut, the change from r²SCAN+rVV10 to HSE06-D3(BJ) in the reaction energy differs by 0.02 eV between cluster and slab, or 2% of that value. In six steps of deposition, ωB97M-V's values on a cluster lay a mean 0.07 eV (6%) from its values on the whole slab in our DFT code, mostly binding more, and 0.19 eV (25%) for one adsorption.", "zero_point_terms": "They are harmonic, from the vibrations of 8 atoms at and around the reacting bonds, with all the others held. DFT's are from central differences of 0.03 Å, which soften the turning of an X–H, so that a free H₂'s or HF's reads up to about 200i cm⁻¹. "}, "known_errors": ["Where 17 saddles from the same search were set against experiments, mostly for small molecules on silicon and metals, r²SCAN+rVV10's energy from the gas was off by 0.38 eV on average (70% of their mean size), and too low in 16. Against seven measured activation energies of eliminations from silanes, halodisilanes and germanes in the gas, r²SCAN+rVV10 with zero-point terms was off by 0.18 eV on average (8%), and missed our mark on the changes between like reactions (0.28 eV off, or about 100% of their mean size). On those molecules ωB97M-V (7%) and CCSD(T) (5%) met our marks. The highest step of one atom's removal didn't predict the measured activation energies of eight whole etches of Si and SiO₂, and missed our mark. Three of those, all by halogens or their atoms, had a stage for which no path to a stable product was found, and the other five were off by 0.8 eV on average (about 80%). These checks, and any counts of repeated searches, are from calculations in our DFT code, another code. The quickest 26 of 28 steps that were searched afresh in both codes had the same sort of outcome, though in one a search found only a part of the path. Their r²SCAN+rVV10 barriers and other energies differed by a mean 0.018 eV (under 2%), and by at most 0.05 eV but for two reaction energies (0.13 and 0.28 eV), whose searches probably found different products. The other 2 weren't compared.", "In a random 44 steps with a whole barrier, a harder search from another seed moved that by a mean 0.04 eV (3%), and lowered no highest saddle by over 0.05 eV, but in two it found only a barrier 0.3 or 0.5 eV (5 or 48%) higher. Of eight with a partial or stray path, it lowered one by 1.05 eV (75% of those barriers' mean). Of 11 with no barrier, it gave a saddle in one. ", "Energies are electronic ones, extrapolated to no smearing, with no zero-point, thermal or entropy terms and no spin–orbit coupling. They hold for this slab and coverage, and the slab's size wasn't varied for this case."], "reacting_bonds": {"mechanism_searched": "The reacting Si atom gains Br, and the O atom from which it parts gains H.", "site_and_mechanism": "directly", "bonds_to_form": ["Si81–Br112", "O85–H113"], "bonds_to_break": ["Br112–H113", "Si81–O85"]}, "outcome": "One saddle was found on the path.", "values": [{"quantity": "barrier", "definition": "The energy of the saddle less that of the adsorbed complex. The path itself starts 0.19 eV above the latter, and no barrier between those two was calculated.", "eV": {"r²SCAN+rVV10": 1.52, "CCSD(T) on a cluster": null, "HSE06-D3(BJ)": 1.51, "rev-vdW-DF2": 1.46, "RPBE": 1.55, "ωB97M-V on a cluster": null, "r²SCAN+rVV10 on a finer k-mesh": 1.52}, "agreement": "The slab's 3 methods with dispersion span 0.06 eV, or 4% of r²SCAN+rVV10's value.", "zero_point_term_to_add_eV": {"r²SCAN+rVV10": 0.06}}, {"quantity": "saddle's energy from the gas", "definition": "The energy of the saddle less that of the reactants apart. It's negative where the saddle lies below the gas's level.", "eV": {"r²SCAN+rVV10": 1.05, "CCSD(T) on a cluster": 1.24, "HSE06-D3(BJ)": 1.02, "rev-vdW-DF2": 1.0, "RPBE": 1.43, "ωB97M-V on a cluster": 1.1, "r²SCAN+rVV10 on a finer k-mesh": 1.05}, "agreement": "The slab's 3 methods with dispersion agree on the sign, and span 0.05 eV, or 5% of r²SCAN+rVV10's value. RPBE, without dispersion, has the same sign as r²SCAN+rVV10.", "zero_point_term_to_add_eV": {"r²SCAN+rVV10": 0.11}}, {"quantity": "reverse barrier", "definition": "The energy of the saddle less that of the path's end.", "eV": {"r²SCAN+rVV10": 0.21, "CCSD(T) on a cluster": 0.23, "HSE06-D3(BJ)": 0.19, "rev-vdW-DF2": 0.14, "RPBE": 0.0, "ωB97M-V on a cluster": 0.22, "r²SCAN+rVV10 on a finer k-mesh": 0.21}, "agreement": "The slab's 3 methods with dispersion span 0.07 eV, or 33% of r²SCAN+rVV10's value.", "zero_point_term_to_add_eV": {"r²SCAN+rVV10": -0.02}}, {"quantity": "adsorption energy", "definition": "The energy of the adsorbed complex less that of the reactants apart. It's negative where the gas binds, before it reacts. Only places near the reacting sites were searched.", "eV": {"r²SCAN+rVV10": -0.47, "CCSD(T) on a cluster": null, "HSE06-D3(BJ)": -0.49, "rev-vdW-DF2": -0.46, "RPBE": -0.13, "ωB97M-V on a cluster": null, "r²SCAN+rVV10 on a finer k-mesh": -0.47}, "agreement": "The slab's 3 methods with dispersion agree on the sign, and span 0.03 eV, or 6% of r²SCAN+rVV10's value. RPBE, without dispersion, has the same sign as r²SCAN+rVV10.", "zero_point_term_to_add_eV": {"r²SCAN+rVV10": 0.05}}, {"quantity": "reaction energy", "definition": "The energy of the path's end less that of the reactants apart. It's negative where the step releases energy. The product is the minimum in which this path ends, and may not be the lowest.", "eV": {"r²SCAN+rVV10": 0.83, "CCSD(T) on a cluster": 1.01, "HSE06-D3(BJ)": 0.83, "rev-vdW-DF2": 0.86, "RPBE": 1.42, "ωB97M-V on a cluster": 0.88, "r²SCAN+rVV10 on a finer k-mesh": 0.83}, "agreement": "The slab's 3 methods with dispersion agree on the sign, and span 0.03 eV, or 4% of r²SCAN+rVV10's value. RPBE, without dispersion, has the same sign as r²SCAN+rVV10.", "zero_point_term_to_add_eV": {"r²SCAN+rVV10": 0.13}}, {"quantity": "reaction energy to the lowest product found", "definition": "The same equation's energy, to the lowest product of a separate search over sites and conformers, which a learned potential proposed and DFT relaxed. No path to that product was calculated. This case's series take this value. Its route or site: directly. In it O57 is bonded to H113 and Si53; Si81 is bonded to F111, O85, O78 and Br112; Br112 is bonded to Si81; H113 is bonded to O57.", "eV": {"r²SCAN+rVV10": 0.14, "HSE06-D3(BJ)": 0.13, "rev-vdW-DF2": 0.15, "RPBE": 0.65, "r²SCAN+rVV10 on a finer k-mesh": 0.14}, "agreement": "The slab's 3 methods with dispersion agree on the sign, and span 0.02 eV, or 14% of r²SCAN+rVV10's value. RPBE, without dispersion, has the same sign as r²SCAN+rVV10."}], "rate_constants": {"about": "log₁₀ of rates in s⁻¹ over one saddle at one site, by harmonic transition-state theory. Each takes its method's energies, and r²SCAN+rVV10's quantum vibrations of the atoms that the zero-point terms cover, with those under 50 cm⁻¹ raised to that. The spread is that of the methods with dispersion. It isn't the whole error, since tunnelling, other paths, anharmonic motion and the other atoms' entropy are left out. None is given where a barrier is too low for the theory, or from a molecule that the method binds by under 3kT. They haven't been checked against measurements, and aren't rates of growth or etching.", "tables": [{"of": "From the gas over the saddle. It's for a free site and an ideal gas at 1 Torr, and holds while adsorbed molecules mostly desorb again. None is given where they would mostly fill the site.", "rates": [{"celsius": 25, "log10_per_second": {"r²SCAN+rVV10": -17.4, "CCSD(T) on a cluster": -20.6, "HSE06-D3(BJ)": -16.9, "rev-vdW-DF2": -16.7, "RPBE": -23.8, "ωB97M-V on a cluster": -18.2}, "spread_in_decades": 3.9}, {"celsius": 250, "log10_per_second": {"r²SCAN+rVV10": -9.1, "CCSD(T) on a cluster": -10.9, "HSE06-D3(BJ)": -8.8, "rev-vdW-DF2": -8.6, "RPBE": -12.7, "ωB97M-V on a cluster": -9.5}, "spread_in_decades": 2.3}, {"celsius": 600, "log10_per_second": {"r²SCAN+rVV10": -4.5, "CCSD(T) on a cluster": -5.6, "HSE06-D3(BJ)": -4.4, "rev-vdW-DF2": -4.3, "RPBE": -6.7, "ωB97M-V on a cluster": -4.8}, "spread_in_decades": 1.3}]}, {"of": "From the adsorbed complex over the saddle. The molecule can desorb instead, so this doesn't rank gases by how readily they react.", "rates": [{"celsius": 25, "log10_per_second": {"r²SCAN+rVV10": -14.7, "HSE06-D3(BJ)": -14.6, "rev-vdW-DF2": -13.7, "RPBE": -15.3}, "spread_in_decades": 1.0}, {"celsius": 250, "log10_per_second": {"r²SCAN+rVV10": -3.3, "HSE06-D3(BJ)": -3.2, "rev-vdW-DF2": -2.7, "RPBE": null}, "spread_in_decades": 0.6}, {"celsius": 600, "log10_per_second": {"r²SCAN+rVV10": 2.8, "HSE06-D3(BJ)": 2.8, "rev-vdW-DF2": 3.1, "RPBE": null}, "spread_in_decades": 0.3}]}, {"of": "Backwards from the path's end over the saddle.", "rates": [{"celsius": 25, "log10_per_second": {"r²SCAN+rVV10": 9.1, "CCSD(T) on a cluster": 8.8, "HSE06-D3(BJ)": 9.5, "rev-vdW-DF2": 10.2, "RPBE": null, "ωB97M-V on a cluster": 9.0}, "spread_in_decades": 1.4}, {"celsius": 250, "log10_per_second": {"r²SCAN+rVV10": 10.4, "CCSD(T) on a cluster": 10.3, "HSE06-D3(BJ)": 10.7, "rev-vdW-DF2": 11.1, "RPBE": null, "ωB97M-V on a cluster": 10.4}, "spread_in_decades": 0.8}, {"celsius": 600, "log10_per_second": {"r²SCAN+rVV10": 11.1, "CCSD(T) on a cluster": 11.0, "HSE06-D3(BJ)": 11.3, "rev-vdW-DF2": 11.5, "RPBE": null, "ωB97M-V on a cluster": 11.1}, "spread_in_decades": 0.5}]}]}, "notes": ["CCSD(T) on a cluster gave no energy for the adsorbed complex. That calculation wasn't run.", "ωB97M-V on a cluster gave no energy for the adsorbed complex. That calculation wasn't run."], "states": {"about": "All of these are r²SCAN+rVV10's, unless a key names another method. An atom's number is its place in the cell, and a bonded neighbour is any atom within about 1.3 times the sum of the covalent radii, which at a saddle can be a mere contact. Energies count from the surface before the step, with any arriving gas far away. An imaginary wavenumber is from DFT's curvature along a direction that the optimiser's model gave, so its size is roughly a lower limit. Stiff vibrations are the harmonic ones above 1300 cm⁻¹, of the atoms around the reacting bonds alone. A slab's gap and edges are those of the whole thin slab at its k-points, surface states and underside included, so they aren't the material's own. Where a molecule has no bound empty level, its LUMO is a state of its box. The dipole is the whole cell's, and is positive where its positive end is on top. Bader's charges are from VASP's smooth valence density, in basins that critic2 found, and in tests lay up to 0.23 e from those of our DFT code (about 6% of Si's, and 10% of H's). ", "in_order": [{"state": "the surface before the step", "is": "a minimum", "lengths_Å": {"Si81–O85": 1.61}, "bonded_neighbours_Å": {"Si81": "F111 1.58, O85 1.61, O57 1.61, O78 1.61", "O85": "Si81 1.61, Si61 1.62"}, "bader_charges_e": {"Si81": 3.26, "O85": -1.62}, "gap_eV": {"r²SCAN+rVV10": 6.68, "HSE06-D3(BJ)": 7.75}, "band_edges_from_the_vacuum_eV": {"r²SCAN+rVV10": {"highest_filled": -8.21, "lowest_empty": -1.53}, "HSE06-D3(BJ)": {"highest_filled": -9.15, "lowest_empty": -1.4}}, "dipole_e_Å": -0.08, "angles_deg": {"Si81–O85–Si61": 141}}, {"state": "the arriving gas", "is": "a molecule of HBr", "lengths_Å": {"Br112–H113": 1.42}, "stiff_vibrations_per_cm": [2650], "bonded_neighbours_Å": {"Br112": "H113 1.42", "H113": "Br112 1.42"}, "bader_charges_e": {"Br112": -0.13, "H113": 0.13}, "homo_lumo_gap_eV": {"r²SCAN+rVV10": 6.77, "HSE06-D3(BJ)": 7.31}}, {"state": "the adsorbed complex", "is": "a minimum off the path, the lowest that was found with the gas whole, which may lie at another site", "energy_eV": -0.47, "lengths_Å": {"Br112–H113": 1.46, "H113–O97": 1.78, "Br112–H102": 2.44}, "stiff_vibrations_per_cm": [2223], "bonded_neighbours_Å": {"O97": "H101 0.97, Si73 1.64", "H102": "O98 0.97", "Br112": "H113 1.46", "H113": "Br112 1.46"}, "bader_charges_e": {"O97": -1.47, "H102": 0.65, "Br112": -0.26, "H113": 0.26, "sum over the atoms from the gas": 0.0}, "gap_eV": {"r²SCAN+rVV10": 6.0, "HSE06-D3(BJ)": 6.77}, "dipole_e_Å": -0.26}, {"state": "the path's start", "is": "a minimum", "energy_eV": -0.28, "lengths_Å": {"Si81–Br112": 3.88, "O85–H113": 3.37, "Br112–H113": 1.43, "Si81–O85": 1.61}}, {"state": "the saddle", "is": "a saddle", "energy_eV": 1.05, "lengths_Å": {"Si81–Br112": 2.54, "O85–H113": 1.01, "Br112–H113": 2.07, "Si81–O85": 1.82}, "angles_deg": {"H113–Br112–Si81": 57, "O85–Si81–Br112": 77, "Br112–H113–O85": 125, "Si81–O85–H113": 101}, "stiff_vibrations_per_cm": [2990], "bonded_neighbours_Å": {"Si81": "O78 1.61, O57 1.65, O85 1.82, F111 1.61, Br112 2.54", "O85": "H113 1.01, Si61 1.71, Si81 1.82", "Br112": "Si81 2.54", "H113": "O85 1.01"}, "bader_charges_e": {"Si81": 3.17, "O85": -1.55, "Br112": -0.67, "H113": 0.67, "sum over the atoms from the gas": 0.0}, "gap_eV": {"r²SCAN+rVV10": 5.39, "HSE06-D3(BJ)": 6.14}, "dipole_e_Å": -0.33}, {"state": "the path's end", "is": "a minimum", "energy_eV": 0.83, "lengths_Å": {"Si81–Br112": 2.26, "O85–H113": 0.97, "Br112–H113": 2.35, "Si81–O85": 2.2}, "stiff_vibrations_per_cm": [3659], "bonded_neighbours_Å": {"Si81": "O57 1.61, O78 1.62, O85 2.20, F111 1.62, Br112 2.26", "O85": "H113 0.97, Si61 1.65, Si81 2.20", "Br112": "Si81 2.26", "H113": "O85 0.97"}, "bader_charges_e": {"Si81": 3.13, "O85": -1.5, "Br112": -0.68, "H113": 0.68, "sum over the atoms from the gas": 0.01}, "gap_eV": {"r²SCAN+rVV10": 6.28, "HSE06-D3(BJ)": 7.04}, "dipole_e_Å": -0.08}]}, "structures": {"about": "Positions in Å of the reacting groups and the atoms that hold them, with the vacuum along +z. The minima and saddles are r²SCAN+rVV10's. The slab is periodic in its plane, so two bonded atoms may be printed a cell apart.", "the path's start": "O57 5.28 11.19 11.64; Si61 7.40 14.08 11.87; O78 3.73 13.14 12.42; Si81 5.08 12.34 12.75; O85 6.33 13.35 12.84; F111 4.93 11.66 14.17; Br112 4.29 14.91 15.56; H113 4.32 15.61 14.32", "the saddle": "O57 5.50 11.42 11.65; Si61 7.45 14.10 11.82; O78 3.70 13.12 12.39; Si81 4.92 12.25 12.95; O85 6.37 13.37 12.92; F111 4.47 10.96 13.80; Br112 4.78 13.44 15.19; H113 6.26 13.85 13.79", "the path's end": "O57 5.53 11.34 11.70; Si61 7.42 14.18 11.82; O78 3.69 13.13 12.47; Si81 4.74 11.99 12.96; O85 6.27 13.57 12.83; F111 3.76 10.75 13.32; Br112 5.41 12.13 15.11; H113 6.41 13.78 13.77"}, "run_times": ["search for the lowest product with the learned potential PET-MAD and D3(BJ) (113 atoms): 351 s on 16 vCPUs (Intel Xeon).", "search for the step's paths with the learned potential PET-MAD and D3(BJ) (113 atoms): 3,655 s on 16 vCPUs (Intel Xeon).", "starts for a second search with the learned potential PET-MAD and D3(BJ) (113 atoms): 453 s on 8 vCPUs (AMD EPYC).", "searches for saddles and their ends with a learned potential, and not DFT (113 atoms): 27 s on one shared H100.", "single points on a second search's paths with the learned potential PET-MAD and D3(BJ) (113 atoms): 134 s on 4 vCPUs (Intel Xeon).", "first guesses at the step's saddles with the learned potential PET-MAD and D3(BJ) (113 atoms): 430 s on 16 vCPUs (AMD EPYC).", "relaxations with a learned potential, and not DFT (113 atoms): 53 s on one shared H100.", "checks of the proposed structures with the learned potential PET-MAD and D3(BJ) (113 atoms): 60 s on 8 vCPUs (AMD EPYC).", "single points of a molecule or a capped cluster in HSE06-D3(BJ), ωB97M-V, r²SCAN+rVV10, in a triple-zeta basis, in PySCF, 4 runs (2 to 13 atoms): 10 to 101 s each on 8 vCPUs (AMD EPYC).", "CCSD(T) of a molecule or a capped cluster in a triple-zeta basis, with MP2 in a quadruple-zeta one, in PySCF, 2 runs (2 to 11 atoms): 9 to 143 s each on 8 vCPUs (AMD EPYC).", "CCSD(T) of a molecule or a capped cluster in a triple-zeta basis, with MP2 in a quadruple-zeta one, in PySCF, 2 runs (13 atoms): 314 to 443 s each on 16 vCPUs (AMD EPYC)."]}